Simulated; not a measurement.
{"formula": "LaCu2As2", "space_group": "P4/nmm", "property": "relaxed structure and formation energy", "method": {"name": "r²SCAN", "program": "dft", "known_error": "On compounds other than oxides and halides in our tests, it missed measured formation enthalpies by 0.06 eV per atom and volumes by 1.6% on average. Its competing phases and elements may have used any of our builds. Put on one zero, their energies agreed within 0.13 meV per atom in nine of ten, but about one magnetic run in fifty ended in another state."}, "notes": ["A learned potential took the relaxation's first steps, and DFT finished it. No distortion of lower symmetry was looked for, except any that an order of spins or orbitals brings, so the crystal may be unstable against one.", "The hull is built from a list of measured and predicted phases of these elements, in the same method. Most of those were relaxed by a learned potential and then loosely by DFT, which in a few left the potential's cell as it was.", "In our tests the cohesive energies of 22 transition metals missed by 0.4 eV per atom on average, and a compound carries its elements' errors in proportion.", "The states at the Fermi level are averaged over about 0.1 eV.", "A label such as Cu1 counts that element's sites, in the structure's order.", "The formation energy is relative to double hcp La, fcc Cu and black As (not its usual form)."], "structure": {"origin_choice": 2, "cell": {"a": 4.382, "c": 9.612}, "sites": [["La", "2c", 0.25, 0.25, 0.2523], ["Cu", "2a", 0.75, 0.25, 0], ["Cu", "2c", 0.25, 0.25, 0.6191], ["As", "2b", 0.75, 0.25, 0.5], ["As", "2c", 0.25, 0.25, 0.8679]], "relaxed_in": "r²SCAN", "before_relaxation": {"source": "a calculated one from the Alexandria database", "space_group": "P4/nmm", "origin_choice": 2, "cell": {"a": 4.398, "c": 9.689}, "sites": [["La", "2c", 0.25, 0.25, 0.2509], ["Cu", "2a", 0.75, 0.25, 0], ["Cu", "2c", 0.25, 0.25, 0.6206], ["As", "2b", 0.75, 0.25, 0.5], ["As", "2c", 0.25, 0.25, 0.868]]}}, "values": {"formation_energy_eV_per_atom": -0.749, "energy_above_hull_meV_per_atom": 53, "cohesive_energy_eV_per_atom": 4.24, "band_gap_eV": 0.0, "states_at_fermi_level_per_eV_per_atom": 0.18, "unenhanced_sommerfeld_coefficient_mJ_per_K2_per_mol_of_atoms": 0.41, "density_g_per_cm3": 7.48, "volume_Å3_per_atom": 18.46, "magnetic_order": "none", "dimensions_of_bonding": 3, "is_polar": false, "nearest_neighbours_Å": {"Cu–As": 2.39, "La–As": 3.24}, "neighbours": {"La": "8 As (4 at 3.24 and 4 at 3.31 Å) and 9 Cu (4 at 3.27, 4 at 3.34 and 1 at 3.53 Å) [1 more As at 3.69 Å]", "Cu1": "4 As at 2.53 Å, 4 Cu at 3.10 Å and 4 La at 3.27 Å [CuAs₄ tetrahedron, angles 105 to 120°]", "Cu2": "5 As (1 at 2.39 and 4 at 2.47 Å) and 5 La (4 at 3.34 and 1 at 3.53 Å) [distorted CuAs₅ square pyramid]", "As1": "4 Cu at 2.47 Å and 4 La at 3.24 Å", "As2": "5 Cu (1 at 2.39 and 4 at 2.53 Å) and 4 La at 3.31 Å"}, "lowest_mixture_of_other_formulas": [{"formula": "LaCuAs2", "space_group": "Fmm2", "share_of_atoms": 0.8, "formation_energy_eV_per_atom": -0.994, "structure_is_by_analogy": true}, {"formula": "Cu", "share_of_atoms": 0.2}], "energy_above_that_mixture_meV_per_atom": 46}, "notes_on_the_results": {"notes": ["Through its 8 As, La shares faces with 4 La and 5 Cu, edges with 4 La and 4 Cu, and corners with 4 La and 12 Cu. Through its 4 As, Cu1 shares edges with 4 La and 4 Cu, and corners with 8 La and 8 Cu (Cu–As–Cu 120°). Through its 5 As, Cu2 shares faces with 5 La, edges with 4 Cu, and corners with 4 La and 8 Cu (Cu–As–Cu 120 to 125°).", "The crystal lies 53 meV per atom above another structure of this formula, one built by analogy with a form of ThCu₂As₂, in space group Pnma. That structure has a formation energy of −0.802 eV per atom and 19.3 Å³ per atom, and is listed with 20 atoms in its primitive cell. On its own mesh of k-points, that structure's gap is zero in r²SCAN.", "No lower state came from starting with parallel spins."]}, "run_times": {"relaxation_and_ground_state": ["The learned potential PET-MAD, first guess at the structure, which DFT may not use (10 atoms): 15 s on 4 vCPUs (AMD EPYC).", "r²SCAN single point, 5 runs (10 atoms): from 15 s (64 k-points, spin-polarised) to 42 s (486 k-points) on 4 vCPUs (Intel Xeon), summing to 2.5 min.", "r²SCAN relaxation (10 atoms, 196 k-points, 4 steps): 18 s on 4 vCPUs (Intel Xeon).", "r²SCAN single point with band energies (10 atoms, 256 k-points, bands at 126 k-points): 9 s on 16 vCPUs (AMD EPYC).", "Together these used 15 vCPU-minutes."]}}